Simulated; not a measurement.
{"formula": "Rb3PrTm2Se6", "space_group": "C2/m", "property": "Bader charges", "method": {"name": "r²SCAN+rVV10, with Bader's analysis of the density", "program": "our DFT code", "known_error": "In our tests on ten compounds of lanthanides with 4f in the core, our DFT code's charge on the lanthanide was 0.03 to 0.08 e higher than VASP's, and no other element's differed by more."}, "notes": ["A Bader charge is not an oxidation state: in a salt it's usually smaller, and in an alloy it also counts how the atoms share the space.", "Our own script averages the atoms' charges, and gives any maximum of the density on a bond between two like atoms of a non-metal or metalloid to those atoms.", "The remaining notes are on the crystal's structure and ground state.", "Pr and Tm are calculated as trivalent, with their 4f electrons held in the core, so those moments and levels are left out. Their PAW files are pslibrary's, regenerated with an added f projector that was set by agreement with VASP.", "Tm's empty 4f level may really lie below the conduction band, and narrow the gap.", "The gap in r²SCAN+rVV10 is usually too narrow, unless a real 4f level lies inside it."], "structure": {"cell": {"a": 7.299, "b": 12.644, "c": 8.266, "beta": 107.15}, "sites": [["Rb", "2a", 0, 0, 0], ["Rb", "4g", 0, 0.3367, 0], ["Pr", "2d", 0, 0.5, 0.5], ["Tm", "4h", 0, 0.167, 0.5], ["Se", "4i", 0.2187, 0, 0.697], ["Se", "8j", 0.2397, 0.3265, 0.6983]], "relaxed_in": "r²SCAN+rVV10", "starting_structure": "a calculated one from the Alexandria database"}, "values": {"mean_charges_e": {"Rb": 0.79, "Pr": 1.9, "Tm": 1.92, "Se": -1.35}, "mean_basin_volumes_Å3": {"Rb": 28.1, "Pr": 20.6, "Tm": 15.5, "Se": 38.1}}, "ground_state": {"method": "r²SCAN+rVV10", "program": "our DFT code", "energy_above_hull_meV_per_atom": 7, "magnetic_order_without_4f_moments": "none"}, "run_times": {"this_property": ["Our DFT code, r²SCAN+rVV10 single point with Bader charges (12 atoms, 108 k-points): 9 s on 16 vCPUs (AMD EPYC)."]}}